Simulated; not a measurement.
{"formula": "MgSnO3", "space_group": "R3c", "property": "surface energy and band edges", "of": {"face": "(0 0 0 1)", "terminations": ["Sn, with 3 O at 0.91 Å beneath it as cut", "Mg, with 3 O at 0.83 Å beneath it as cut"]}, "method": {"name": "r²SCAN on a slab", "program": "dft"}, "notes": ["The cut breaks 12.6 Mg–O (2.18 Å) and 12.6 Sn–O (2.13 Å) bonds per nm², for the two new faces together.", "The slab's two sides differ, so its energy and stress are their means, and any pair of numbers is in the order of the terminations.", "The slab is bare and stoichiometric. A learned potential (PET-OMat) chose its cut.", "The values leave out spin–orbit coupling.", "The remaining notes are on the crystal's structure and ground state.", "The gap in r²SCAN is typically 20 to 30% too narrow, by our tests."], "caution": "Some of these results are doubtful; see the notes after them.", "structure": {"cell": {"a": 5.238, "c": 14.04}, "sites": [["Mg", "6a", 0, 0, 0], ["Sn", "6a", 0, 0, 0.2091], ["O", "18b", 0.0355, 0.3635, 0.2741]], "relaxed_in": "r²SCAN", "starting_structure": "a calculated one from the Alexandria database", "slab": {"atoms": 50, "thickness_A": 23.4, "surface_cell": {"a": 5.24, "b": 5.24, "gamma": 120.0}}}, "values": {"mean_surface_energy_J_per_m2": null, "ionisation_energy_eV": null, "electron_affinity_eV": null}, "ground_state": {"method": "r²SCAN", "program": "dft", "energy_above_hull_meV_per_atom": 6, "magnetic_order": "none"}, "notes_on_the_results": {"notes": ["As cut, the slab has an electric field inside, from a polar cut or from charge that passes between its sides, and it wasn't relaxed. Another termination of this face needn't have one. Such a field tilts a slab's levels, and makes its energy depend on its thickness. So its figures are unreliable, and none is given as a value."], "on_the_method": {"known_error": "None applies, since it gives no value."}}, "run_times": {"this_property": ["The learned potential PET-OMat, first guess at the structure, which DFT may not use (10 atoms): 11 s on 4 vCPUs (AMD EPYC).", "The learned potential PET-OMat, screening and relaxations of candidate slabs, 5 runs (at most 128 atoms): from 52 s (1 face) to 6.6 min (13 faces) on 16 vCPUs, summing to 11 min.", "r²SCAN relaxation in a fixed cell, 2 runs (9 k-points, cell with vacuum): 26 s (40 atoms, 6 steps) and 30 s (60 atoms, 4 steps) on 16 vCPUs (AMD EPYC).", "r²SCAN single point, 16 runs: from 14 s (50 atoms, 16 k-points, cell with vacuum) to 3.1 min (60 atoms, 88 k-points, cell with vacuum) on 16 vCPUs (AMD EPYC), summing to 14 min.", "r²SCAN single point, 6 runs: from 9 s (10 atoms, 120 k-points) to 31 s (40 atoms, 6 k-points, cell with vacuum) on 4 vCPUs (AMD EPYC), summing to 86 s.", "r²SCAN single point with band energies (60 atoms, 12 k-points, bands at 29 k-points, cell with vacuum): 51 s on 16 vCPUs (AMD EPYC).", "r²SCAN single point with band energies (10 atoms, 4×4×4 k-mesh, bands at 1 k-point): 7 s on 4 vCPUs (AMD EPYC).", "HSE06 single point with band energies (10 atoms, 4×4×4 k-mesh, bands at 2 k-points): 14 s on 16 vCPUs (AMD EPYC).", "HSE06 single point (40 atoms, 6 k-points, cell with vacuum): 4.3 min on 16 vCPUs (AMD EPYC).", "Together these used 8.6 vCPU-hours.", "These runs were for 6 cuts of its faces together."]}}